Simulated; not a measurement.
{"formula": "Y2CoRh", "space_group": "P4/mmm", "property": "orbital make-up of the electronic states", "method": {"name": "r²SCAN, with Löwdin's projections of the states", "program": "our DFT code", "known_error": "In our tests on 61 crystals, our DFT code and VASP agreed within 0.05 eV on a centre and 1 point on a share nine times in ten, but another choice of orbitals often changes a share by 10 to 60% of itself, and typically moves a centre by 0.1 eV, or by 0.3 for an early metal's d and 0.7 for a metal's p."}, "notes": ["Our DFT code projects the states on free atoms' orbitals, made orthogonal by Löwdin's method, and our own script averages over energy, so counts and shares are approximate.", "A shell's centre is the mean energy of the middle 80% of its filled states, over all its element's atoms, and its marks are the means around their 10% and 90% points. Its count includes its share of the bonds, so a formally empty shell has one too.", "Energies are from the Fermi level, and states are counted down to −12 eV, or −17 for Y 4d. A shell may have gaps between its marks, so its centre is a mean and needn't be a level. Weight in a distant band can pull a mark far out, and the centre too.", "Densities of states are of both spins, and are converged to about 5%, except beside narrow peaks and in dips. Those at the Fermi level are averaged over about 0.1 eV, so beside a steep edge they take in its tail.", "The rest of the states lies in shells that aren't named, such as most elements' outer s, or in no orbital, as between the atoms. Most metals' empty p shells aren't projected on, so their neighbours' counts and shares take in part of that weight.", "The d shell of Y is wide enough to take in part of the neighbours' states, so its weight in the filled states and at the Fermi level can be too high.", "The remaining notes are on the crystal's structure and ground state.", "r²SCAN puts the magnetic metals Cr, Fe and Co too low in energy beside many of their compounds, so one that has been made can seem unstable, most of all where that element is among its competing phases.", "r²SCAN can give a metal moments that are too large, or that the real one lacks, and can choose the wrong order."], "values": {"filled_shells": {"Y 4d": {"electrons_per_atom": 2.1, "centre_eV": -2.0, "lower_mark_eV": -3.5, "upper_mark_eV": -0.6}, "Co 3d": {"electrons_per_atom": 7.8, "centre_eV": -1.71, "lower_mark_eV": -2.9, "upper_mark_eV": -0.8}, "Rh 4d": {"electrons_per_atom": 8.4, "centre_eV": -2.29, "lower_mark_eV": -3.2, "upper_mark_eV": -1.3}}, "states_at_the_fermi_level_per_eV_per_atom": 0.17, "mean_states_per_eV_per_atom_in_ranges_from_the_fermi_level": {"−1.5 to 0 eV": 1.06, "−0.3 to 0 eV": 0.23, "0 to 0.3 eV": 0.19, "0 to 1.5 eV": 0.55}, "shares_at_the_fermi_level_percent": {"Y 4d": 37, "Rh 4d": 36, "Co 3d": 6, "the rest": 21}, "states_at_the_fermi_level_per_eV_per_atom_of_its_element": {"Y 4d": 0.13, "Co 3d": 0.04, "Rh 4d": 0.24}}, "structure": {"cell": {"a": 4.826, "c": 3.393}, "sites": [["Y", "2e", 0, 0.5, 0.5], ["Co", "1a", 0, 0, 0], ["Rh", "1c", 0.5, 0.5, 0]], "relaxed_in": "r²SCAN", "starting_structure": "a calculated one from the Alexandria database"}, "ground_state": {"method": "r²SCAN", "program": "our DFT code", "energy_above_hull_meV_per_atom": 37, "magnetic_order": "antiferromagnetic"}, "notes_on_the_results": {"notes": ["Within 1.5 eV of the Fermi level the density of states, per eV and atom and averaged over about 0.1 eV, is highest (1.96) at −0.80 eV. It stays above half of that from −1.33 to −0.53 eV. Within 1.5 eV of the Fermi level it is lowest (0.14) at +0.05 eV."]}, "run_times": {"this_property": ["Our DFT code, r²SCAN single point with density of states (8 atoms, 275 k-points, 1,900-point k-mesh for the density of states, spin-polarised): 26 s on 16 vCPUs (AMD EPYC)."]}}